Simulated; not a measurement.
{"formula": "NaInPu2Cl8", "space_group": "P2/m", "property": "orbital make-up of the electronic states", "method": {"name": "r²SCAN+U (U = 1 eV on Pu), with Löwdin's projections of the states", "program": "dft", "known_error": "We haven't tested it with a U on an f shell, and without a U another choice of orbitals often changes a share by 10 to 60% of itself, and typically moves a centre by 0.1 eV, or by 0.3 for an early metal's d and 0.7 for a metal's p."}, "notes": ["The DFT code projects the states on free atoms' orbitals, made orthogonal by Löwdin's method, and our own script averages over energy, so counts and shares are approximate.", "A shell's centre is the mean energy of the middle 80% of its filled states, over all its element's atoms, and its marks are the means around their 10% and 90% points. Its count includes its share of the bonds, so a formally empty shell has one too.", "Energies are from the valence-band top, and states are counted down to −12 eV, or −17 for In 5s, In 5p, Pu 6d and Cl 3p. A shell may have gaps between its marks, so its centre is a mean and needn't be a level. Weight in a distant band can pull a mark far out, and the centre too.", "The U lowers the filled states of the shell that it acts on and raises the empty ones, so these figures depend on its size.", "In reality the 5f states of Pu are much changed by spin–orbit coupling and by correlation, which are left out, so their figures are only a rough guide.", "The shares of the highest filled and the lowest empty state are means over any states that are degenerate with them. Those within 0.3 eV can differ, since a flatter band nearby can outweigh that state.", "The rest of the states lies in shells that aren't named, such as most elements' outer s, or in no orbital, as between the atoms. Most metals' empty p shells aren't projected on, so their neighbours' counts and shares take in part of that weight.", "The d shell of Pu is wide enough to take in part of the neighbours' states, so its weight in the filled states can be too high.", "These states are calculated without spin–orbit coupling, which would split In 5p.", "The remaining notes are on the crystal's structure and ground state.", "r²SCAN+U can choose the wrong magnetic order, or give one to a crystal that really has none."], "caution": "The crystal's structure or ground state is in some doubt; see the notes after the results.", "structure": {"cell": {"a": 6.621, "b": 8.658, "c": 6.649, "beta": 93.62}, "sites": [["Na", "1a", 0, 0, 0], ["In", "1b", 0, 0.5, 0], ["Pu", "2l", 0.5, 0.2446, 0.5], ["Cl", "2m", 0.2797, 0, 0.6483], ["Cl", "2n", 0.2826, 0.5, 0.6264], ["Cl", "4o", 0.2552, 0.2277, 0.1649]], "relaxed_in": "r²SCAN+U (U = 1 eV on Pu)", "starting_structure": "a calculated one from the Alexandria database"}, "values": {"filled_shells": {"In 5s": {"electrons_per_atom": 1.9, "centre_eV": -1.84, "lower_mark_eV": -4.7, "upper_mark_eV": -0.1}, "In 5p": {"electrons_per_atom": 0.7, "centre_eV": null, "lower_mark_eV": null, "upper_mark_eV": -2.4}, "Pu 6d": {"electrons_per_atom": 1.7, "centre_eV": null, "lower_mark_eV": null, "upper_mark_eV": -2.7}, "Pu 5f": {"electrons_per_atom": 5.2, "centre_eV": -0.96, "lower_mark_eV": -2.5, "upper_mark_eV": -0.5}, "Cl 3p": {"electrons_per_atom": 5.4, "centre_eV": -3.03, "lower_mark_eV": -4.1, "upper_mark_eV": -2.1}}, "shares_within_0.3_eV_of_the_valence_band_top_percent": {"In 5s": 47, "Cl 3p": 37, "Pu 5f": 11, "Pu 6d": 2, "the rest": 3}, "shares_within_0.3_eV_of_the_conduction_band_bottom_percent": {"Pu 5f": 92, "Cl 3p": 6, "the rest": 1}, "shares_of_the_highest_filled_state_percent": {"In 5s": 44, "Cl 3p": 41, "Pu 5f": 11, "Pu 6d": 2, "the rest": 3}, "shares_of_the_lowest_empty_state_percent": {"Pu 5f": 95, "Cl 3p": 4, "the rest": 1}}, "ground_state": {"method": "r²SCAN+U", "program": "dft", "energy_above_hull_meV_per_atom": 61, "magnetic_order": "antiferromagnetic"}, "notes_on_the_results": {"notes": ["Part of In 5p lies far down, among the s bands, which pull its lower mark down to −14.9 eV, and can pull its centre too, which comes out at −5.21 eV, so neither is given as a value.", "Part of Pu 6d lies far down, among the s bands, which pull its lower mark down to −15.3 eV, and can pull its centre too, which comes out at −6.00 eV, so neither is given as a value.", "The remaining notes are on the crystal's structure and ground state.", "The ground state's moments on plutonium are the spins alone, without the orbital moments that spin–orbit coupling brings. The real moments on plutonium, and their order, may be quite different, or they may vanish.", "The electrons with a U may settle in several states, and this is the lowest that a search found in this cell."]}, "run_times": {"this_property": ["r²SCAN+U single point with density of states (12 atoms, 48 k-points, 567-point k-mesh for the density of states, spin-polarised): 2.9 min on 16 vCPUs (Intel Xeon)."]}}